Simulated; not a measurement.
{"formula": "In3GaSb4", "space_group": "I-42m", "property": "surface energy and band edges", "of": {"face": "(1 0 1)", "termination": "half a plane of In, with Sb at 0.81 Å beneath it as cut"}, "method": {"name": "r²SCAN+rVV10 on a slab, with HSE06 for the band edges that are marked so", "program": "dft", "known_error": "In our tests on ten faces, ionisation energies were on average 0.4 eV off in HSE06 and 0.8 in r²SCAN, and up to 1.1 and 1.7 too low (MgO), and seven faces' affinities 0.3 and 0.4 eV off on average, and up to 0.9 and 1.2; the surface energy is untested."}, "notes": ["The cut leaves half of one plane on each side, and a face that ends in a whole plane can have very different values.", "The cut breaks 8.7 In–Sb (2.81 to 2.83 Å) bonds per nm², for the two new faces together.", "The slab is bare and stoichiometric. A learned potential (PET-OMat) chose its cut and starting positions, from which r²SCAN+rVV10 relaxed it, with its middle held. A reconstruction may have been missed.", "The remaining notes are on the crystal's structure and ground state.", "With spin–orbit coupling a gap in r²SCAN+rVV10 is usually too narrow, so it needn't be nearer the real one than the gap without."], "caution": "Some of these results are doubtful; see the notes after them.", "values": {"surface_energy_J_per_m2": 0.78, "ionisation_energy_eV": 4.52, "electron_affinity_eV": 4.36, "ionisation_energy_hse06_eV": 4.61, "electron_affinity_hse06_eV": 4.18, "gap_at_face_eV": 0.16, "tensile_surface_stress_averaged_over_directions_N_per_m": 1.7, "outer_atoms_move_out_from_slab_middle_A": {"In": -0.86}}, "structure": {"cell": {"a": 6.419, "c": 12.813}, "sites": [["In", "2a", 0, 0, 0], ["In", "4d", 0, 0.5, 0.25], ["Ga", "2b", 0, 0, 0.5], ["Sb", "8i", 0.2384, 0.2384, 0.3794]], "relaxed_in": "r²SCAN+rVV10", "starting_structure": "a calculated one from the Alexandria database", "slab": {"atoms": 64, "thickness_A": 23.0, "surface_cell": {"a": 6.42, "b": 14.33, "gamma": 90.0}}}, "ground_state": {"method": "r²SCAN+rVV10", "program": "dft", "energy_above_hull_meV_per_atom": 5, "magnetic_order": "none"}, "notes_on_the_results": {"notes": ["Relaxing forms new In–In bonds of 3.06 Å.", "It moves In atoms by up to 1.5 Å, so the values are of a face that has rearranged, and may no longer end as it was cut.", "The values leave out spin–orbit coupling, which takes the crystal's gap from 0.16 to 0.00 eV, and can move both band edges. If it inverts the bands, the real face may have states that cross the gap.", "Another cut of this face gives 0.69 J/m², as the mean of its two sides.", "Another cut of this face gives 0.82 J/m², as the mean of its two sides.", "The remaining notes are on the crystal's structure and ground state.", "In r²SCAN+rVV10, a gap as narrow as this crystal's is often half the real one, or less."]}, "run_times": {"this_property": ["The learned potential PET-OMat, first guess at the structure, which DFT may not use (8 atoms): 7 s on 4 vCPUs (AMD EPYC).", "The learned potential PET-OMat, screening and relaxations of candidate slabs, 4 runs (at most 128 atoms): from 51 s (1 face) to 4.2 min (13 faces) on 16 vCPUs, summing to 6.8 min.", "r²SCAN+rVV10 single point, 24 runs: from 17 s (24 atoms, 9 k-points, cell with vacuum) to 6.1 min (64 atoms, 36 k-points, cell with vacuum) on 16 vCPUs, summing to 32 min.", "r²SCAN+rVV10 single point, 6 runs: from 14 s (8 atoms, 128 k-points) to 47 s (16 atoms, 60 k-points) on 4 vCPUs, summing to 2.6 min.", "r²SCAN+rVV10 relaxation in a fixed cell, 11 runs (cell with vacuum): from 20 s (16 atoms, 16 k-points, 4 steps) to 3.2 min (48 atoms, 8 k-points, 11 steps) on 16 vCPUs (AMD EPYC), summing to 18 min.", "r²SCAN+rVV10 single point with band energies, 4 runs (cell with vacuum): from 31 s (24 atoms, 25 k-points, bands at 16 k-points) to 3.5 min (64 atoms, 10 k-points, bands at 17 k-points) on 16 vCPUs (AMD EPYC), summing to 7.9 min.", "r²SCAN+rVV10 single point with band energies (8 atoms, 75 k-points, bands at 1 k-point): 11 s on 4 vCPUs (AMD EPYC).", "HSE06 single point with band energies, 2 runs (8 atoms, 75 k-points): 39 s (bands at 1 k-point) and 44 s (bands at 3 k-points) on 16 vCPUs (AMD EPYC).", "HSE06 single point, 3 runs (cell with vacuum): from 4.2 min (16 atoms, 9 k-points) to 25 min (24 atoms, 12 k-points) on 16 vCPUs (AMD EPYC), summing to 38 min.", "HSE06 single point, 2 runs (48 atoms, 6 k-points, cell with vacuum): 81 min to 3.0 h each on 32 vCPUs (AMD EPYC).", "Together these used 168 vCPU-hours.", "These runs were for 6 cuts of its faces together."]}}